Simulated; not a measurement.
{"formula": "CuGe4Te5", "space_group": "I4/mmm", "property": "relaxed structure and formation energy", "method": {"name": "r²SCAN+rVV10", "program": "dft"}, "notes": ["A learned potential took the relaxation's first steps, and DFT finished it. No distortion of lower symmetry was looked for, except any that an order of spins or orbitals brings, so the crystal may be unstable against one.", "The values with spin–orbit coupling rest on a further run, with no atom moved. All the others leave it out.", "The hull is built from a list of measured and predicted phases of these elements, in the same method. Most of those were relaxed by a learned potential and then loosely by DFT, which in a few left the potential's cell as it was.", "In our tests the cohesive energies of 22 transition metals missed by 0.4 eV per atom on average, and a compound carries its elements' errors in proportion.", "The states at the Fermi level are averaged over about 0.1 eV.", "A label such as Ge1 counts that element's sites, in the structure's order.", "The formation energy is relative to fcc Cu, diamond Ge and trigonal Te.", "Our list of phases has no other structure of this formula, so none was compared."], "values": {"formation_energy_eV_per_atom": 0.011, "energy_above_hull_meV_per_atom": 93, "cohesive_energy_eV_per_atom": 3.28, "band_gap_eV": 0.0, "states_at_fermi_level_per_eV_per_atom": 0.34, "unenhanced_sommerfeld_coefficient_mJ_per_K2_per_mol_of_atoms": 0.81, "density_g_per_cm3": 6.67, "volume_Å3_per_atom": 24.68, "magnetic_order": "none", "formation_energy_with_spin_orbit_eV_per_atom": 0.017, "band_gap_with_spin_orbit_eV": 0.0, "states_at_fermi_level_with_spin_orbit_per_eV_per_atom": 0.32, "dimensions_of_bonding": 3, "is_polar": false, "nearest_neighbours_Å": {"Cu–Te": 2.76, "Ge–Te": 2.85}, "neighbours": {"Cu": "6 Te (2 at 2.76 and 4 at 2.92 Å) [CuTe₆ octahedron]", "Ge1": "6 Te (4 at 2.92, 1 at 2.97 and 1 at 2.99 Å) [GeTe₆ octahedron]", "Ge2": "6 Te (1 at 2.85, 4 at 2.92 and 1 at 2.95 Å) [GeTe₆ octahedron]", "Te1": "2 Ge at 2.85 Å and 4 Cu at 2.92 Å", "Te2": "1 Cu at 2.76 Å and 5 Ge (4 at 2.92 and 1 at 2.97 Å)", "Te3": "6 Ge (4 at 2.92, 1 at 2.95 and 1 at 2.99 Å)"}, "lowest_mixture_of_other_formulas": [{"formula": "GeTe", "space_group": "R-3m", "share_of_atoms": 0.733, "formation_energy_eV_per_atom": -0.069, "structure_is_from": "Alexandria"}, {"formula": "Cu3GeTe4", "space_group": "I-42m", "share_of_atoms": 0.267, "formation_energy_eV_per_atom": -0.117, "structure_is_by_analogy": true}], "energy_above_that_mixture_meV_per_atom": 93}, "structure": {"cell": {"a": 4.125, "c": 29.018}, "sites": [["Cu", "2a", 0, 0, 0], ["Ge", "4e", 0, 0, 0.1972], ["Ge", "4e", 0, 0, 0.4017], ["Te", "2b", 0, 0, 0.5], ["Te", "4e", 0, 0, 0.095], ["Te", "4e", 0, 0, 0.3001]], "relaxed_in": "r²SCAN+rVV10", "before_relaxation": {"source": "a guess, made by putting other elements into a known structure and scaling its cell", "space_group": "I4/mmm", "cell": {"a": 4.178, "c": 29.969}, "sites": [["Cu", "2a", 0, 0, 0], ["Ge", "4e", 0, 0, 0.1971], ["Ge", "4e", 0, 0, 0.3995], ["Te", "2b", 0, 0, 0.5], ["Te", "4e", 0, 0, 0.1008], ["Te", "4e", 0, 0, 0.3004]]}}, "notes_on_the_results": {"notes": ["Through its 6 Te, Cu shares edges with 4 Cu and 8 Ge, and corners with 4 Cu (Cu–Te–Cu 180°) and 2 Ge. Through its 6 Te, Ge1 shares edges with 12 Ge, and corners with 1 Cu and 5 Ge (Ge–Te–Ge 177 to 180°). Through its 6 Te, Ge2 shares edges with 4 Cu and 8 Ge, and corners with 6 Ge (Ge–Te–Ge 176 to 180°).", "No lower state came from starting with parallel or opposed spins. The first, coarse run had moments, which died in the relaxation."], "on_the_method": {"known_error": "On compounds with a large volume per atom in our tests, it missed measured formation enthalpies by 0.06 eV per atom and volumes by 1.7% on average. Its competing phases and elements may have used any of our builds. Put on one zero, their energies agreed within 0.13 meV per atom in nine of ten, but about one magnetic run in fifty ended in another state."}}, "run_times": {"relaxation_and_ground_state": ["The learned potential PET-MAD, first guess at the structure, which DFT may not use (10 atoms): 9 s on 4 vCPUs (AMD EPYC).", "r²SCAN+rVV10 single point, 7 runs (10 atoms): from 11 s (144 k-points, light settings) to 28 s (144 k-points, spin-polarised, light settings) on 4 vCPUs (Intel Xeon), summing to 2.4 min.", "r²SCAN+rVV10 single point, 3 runs (20 atoms, spin-polarised, light settings): from 7 s to 17 s (both of those: 72 k-points) on 16 vCPUs (AMD EPYC), summing to 34 s.", "r²SCAN+rVV10 relaxation, 2 runs (10 atoms, 243 k-points, spin-polarised, 7 steps): 11 to 12 s each on 16 vCPUs (AMD EPYC).", "r²SCAN+rVV10 single point with band energies (10 atoms, 200 k-points, bands at 106 k-points): 17 s on 16 vCPUs (Intel Xeon).", "r²SCAN+rVV10 single point with density of states (10 atoms, 81 k-points, 648-point k-mesh for the density of states): 5 s on 16 vCPUs (AMD EPYC).", "r²SCAN+rVV10+SOC single point with density of states (10 atoms, 81 k-points, 648-point k-mesh for the density of states): 32 s on 16 vCPUs (Intel Xeon).", "Together these used 40 vCPU-minutes."]}}